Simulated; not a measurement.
{"formula": "HfTaCAs", "space_group": "P6_3mc", "property": "Bader charges", "method": {"name": "r²SCAN, with Bader's analysis of the density", "program": "our DFT code", "known_error": "In our tests on over 100 crystals, our DFT code's and VASP's mean charges of an element differed by 0.01 e in the median, and by about 0.3 e at most, in perchlorates, where our DFT code's match a calculation with all the electrons."}, "notes": ["A Bader charge is not an oxidation state: in a salt it's usually smaller, and in an alloy it also counts how the atoms share the space.", "Our own script averages the atoms' charges, and gives any maximum of the density on a bond between two like atoms of a non-metal or metalloid to those atoms.", "Electrons between the atoms, as in an electride, count as an atom's unless the density has a maximum there.", "The values leave out spin–orbit coupling."], "values": {"mean_charges_e": {"Hf": 1.79, "Ta": 1.64, "C": -2.11, "As": -1.32}, "mean_basin_volumes_Å3": {"Hf": 12.4, "Ta": 12.7, "C": 13.2, "As": 21.2}}, "structure": {"cell": {"a": 3.365, "c": 12.13}, "sites": [["Hf", "2b", "1/3", "2/3", 0], ["Ta", "2b", "1/3", "2/3", 0.3057], ["C", "2a", 0, 0, 0.3995], ["As", "2b", "1/3", "2/3", 0.659]], "relaxed_in": "r²SCAN", "starting_structure": "a calculated one from the Open Quantum Materials Database"}, "ground_state": {"method": "r²SCAN", "program": "our DFT code", "energy_above_hull_meV_per_atom": 0, "magnetic_order": "none"}, "notes_on_the_results": {"notes": ["The remaining notes are on the crystal's structure and ground state.", "Spin–orbit coupling takes the ground state's density of states at the Fermi level from 0.16 to 0.12 per eV per atom."]}, "run_times": {"this_property": ["Our DFT code, r²SCAN single point with Bader charges (8 atoms, 900 k-points): 35 s on 4 vCPUs (AMD EPYC)."]}}